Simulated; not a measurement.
{"formula": "Fe2O3", "space_group": "Pbcn", "property": "relaxed structure and formation energy", "method": {"name": "r²SCAN+U (U = 2.5 eV on Fe)", "program": "dft", "known_error": "On oxides and halides with a U in our tests, it missed measured formation enthalpies by 0.03 eV per atom and volumes by 1% on average. Its competing phases and elements may have used any of our builds. Put on one zero, their energies agreed within 0.13 meV per atom in nine of ten, but about one magnetic run in fifty ended in another state."}, "notes": ["A learned potential took the relaxation's first steps, and DFT finished it. No distortion of lower symmetry was looked for, except any that an order of spins or orbitals brings, so the crystal may be unstable against one.", "The hull is built from a list of measured and predicted phases of these elements, in the same method. Most of those were relaxed by a learned potential and then loosely by DFT, which in a few left the potential's cell as it was.", "The energies of the metals with a U, and of O₂, F₂ and Cl₂, each have a shift that is fitted to measured formation enthalpies.", "A label such as O1 counts that element's sites, in the structure's order.", "The formation energy is relative to Fe's fitted energy and O₂'s fitted energy.", "A real form can lie above another if it is made at high pressure or temperature. DFT can also misrank two forms, as r²SCAN puts rutile above anatase, and hcp Co above bcc.", "In our tests on oxides, the gap in r²SCAN with a U missed measured ones by 0.5 eV on average, and was about as often too wide as too narrow.", "r²SCAN+U can choose the wrong magnetic order, or give one to a crystal that really has none."], "values": {"formation_energy_eV_per_atom": -1.645, "energy_above_hull_meV_per_atom": 58, "band_gap_eV": 2.13, "gap_is_direct": false, "least_direct_gap_eV": 2.19, "density_g_per_cm3": 5.38, "volume_Å3_per_atom": 9.86, "magnetic_order": "antiferromagnetic", "kind_of_order_is_decided_in_this_method": true, "net_moment_μB_per_formula_unit": 0.0, "dimensions_of_bonding": 3, "is_polar": false, "nearest_neighbours_Å": {"Fe–O": 1.96}, "neighbours": {"Fe": "6 O at 1.96 to 2.15 Å [FeO₆ octahedron, angles 77 to 108°]", "O1": "4 Fe (2 at 1.96 and 2 at 2.08 Å)", "O2": "4 Fe at 1.96 to 2.15 Å"}, "shortest_distances_of_other_pairs_Å": {"Fe–Fe": 2.87}, "lowest_mixture_of_other_formulas": [{"formula": "Fe5O8", "space_group": "P4_332", "share_of_atoms": 0.65, "formation_energy_eV_per_atom": -1.562, "structure_is_from": "the Materials Project"}, {"formula": "Fe3O4", "space_group": "Imma", "share_of_atoms": 0.35, "formation_energy_eV_per_atom": -1.65, "structure_is_from": "the Materials Project"}], "energy_above_that_mixture_meV_per_atom": -52}, "measured": ["Measured on Fe2O3 (α): band gap 2.2 eV (300 K, indirect).", "Measured on Fe2O3 (hematite, R-3c): band gap 2.2 eV.", "Measured on Fe2O3 (hematite (corundum type), R-3c): band gap 2.0 eV (literature experiment).", "Measured on Fe2O3 (trigonal, R-3c): density 5240 kg/m³, or 5.24 g/cm³ (293 K).", "Measured on Fe2O3 (α (hematite), R-3c): density 5.26 g/cm³.", "Measured on Fe2O3 (hematite, R-3c): density 5200 kg/m³ (293 K).", "Measured on Fe2O3 (haematite, R-3c): formation enthalpy -824.2 kJ/mol (298.15 K).", "Measured on Fe2O3 (α, R-3c): formation enthalpy -825.5 kJ/mol, or -1.7111 eV/atom (298 K).", "Measured on Fe2O3 (hematite, R-3c): formation enthalpy -822 kJ/mol.", "Measured on Fe2O3 (γ (maghemite)): saturation moment per atom 0.478 μB.", "Measured on Fe2O3 (phase not stated): saturation moment per atom 0.48 μB (saturation moment at 0 K, printed per Fe atom, ferromagnetic form).", "Measured on Fe2O3 (maghemite (γ)): saturation moment per atom 0.472 μB (0 K).", "Measured on Fe2O3 (corundum, R-3c): smallest direct gap 2.58 eV (photoelectrochemical spectral response).", "Measured on Fe2O3 (R-3c): volume 10.09 Å³/atom (diffraction).", "Measured on Fe2O3 (R-3c): volume 10.06 Å³/atom (diffraction).", "Measured on Fe2O3 (R-3c): volume 10.04 Å³/atom (diffraction)."], "structure": {"cell": {"a": 7.423, "b": 5.07, "c": 5.241}, "sites": [["Fe", "8d", 0.113, 0.248, 0.0273], ["O", "4c", 0, 0.9527, 0.25], ["O", "8d", 0.1538, 0.3929, 0.4001]], "relaxed_in": "r²SCAN+U (U = 2.5 eV on Fe)", "before_relaxation": {"source": "a calculated one from the Materials Project", "space_group": "Pbcn", "cell": {"a": 7.524, "b": 5.173, "c": 5.325}, "sites": [["Fe", "8d", 0.112, 0.2483, 0.0314], ["O", "4c", 0, 0.9519, 0.25], ["O", "8d", 0.1533, 0.3927, 0.3969]]}}, "notes_on_the_results": {"notes": ["Through its 6 O, Fe shares a face with 1 Fe, edges with 2 Fe, and corners with 11 Fe (Fe–O–Fe 108 to 128°).", "The crystal lies 58 meV per atom above another structure of this formula, a measured one (COD 2101167) in space group R-3c. That structure has a formation energy of −1.703 eV per atom and 10.1 Å³ per atom, and is listed with 10 atoms in its primitive cell. On its own mesh of k-points, that structure's gap is 2.5 eV in r²SCAN+U (a full calculation may find another magnetic order, and a gap that differs by about 1 eV).", "The relaxed crystal is itself among the listed phases, one from the Materials Project, and the Materials Project or the COD lists a sample in its space group.", "Occupations of the d shells' natural orbitals, out of 1 for each spin, with U = 2.5 eV on Fe: Fe, majority 1.00 × 3, 0.99 × 2 and minority 0.27, 0.26, 0.11, 0.10, 0.08.", "The band gap is indirect, from a point near k = (0.47, 0.5, 0.28) to a point near k = (0.08, 0.32, 0). The least direct gap lies at a point near k = (0.48, 0.49, 0.27). Here k is in the reciprocal axes of the conventional cell."]}, "run_times": {"relaxation_and_ground_state": ["r²SCAN+U single point, 18 runs (20 atoms): from 8 s (54 k-points, light settings) to 26 s (54 k-points, spin-polarised, light settings) on 4 vCPUs, summing to 5.5 min.", "r²SCAN+U single point, 21 runs (spin-polarised): from 8 s (20 atoms, 54 k-points, light settings) to 15 s (20 atoms, 200 k-points) on 16 vCPUs (AMD EPYC), summing to 3.9 min.", "r²SCAN+U relaxation, 4 runs (20 atoms, 54 k-points, spin-polarised): from 12 s (5 steps) to 18 s (6 steps) on 16 vCPUs (AMD EPYC), summing to 59 s.", "r²SCAN+U single point with band energies, 3 runs (20 atoms, 200 k-points, spin-polarised): from 23 s (bands at 90 k-points) to 28 s (bands at 135 k-points) on 16 vCPUs (AMD EPYC), summing to 75 s.", "Together these used 2.0 vCPU-hours."]}}